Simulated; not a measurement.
{"formula": "La6MgCu", "space_group": "I4/mmm", "property": "relaxed structure and formation energy", "method": {"name": "r²SCAN", "program": "dft", "known_error": "On alloys and other crystals with few anions or none in our tests, it missed measured formation enthalpies by 0.05 eV per atom and volumes by 1.5% on average. Its competing phases and elements may have used any of our builds. Put on one zero, their energies agreed within 0.13 meV per atom in nine of ten, but about one magnetic run in fifty ended in another state."}, "notes": ["The hull is built from a list of measured and predicted phases of these elements, in the same method. Most of those were relaxed by a learned potential and then loosely by DFT, which in a few left the potential's cell as it was.", "In our tests the cohesive energies of 22 transition metals missed by 0.4 eV per atom on average, and a compound carries its elements' errors in proportion.", "The states at the Fermi level are averaged over about 0.1 eV.", "A label such as La1 counts that element's sites, in the structure's order.", "The formation energy is relative to double hcp La, hcp Mg and fcc Cu.", "Our list of phases has no other structure of this formula, so none was compared.", "r²SCAN can give a metal moments that are too large, or that the real one lacks, and can choose the wrong order."], "values": {"formation_energy_eV_per_atom": -0.025, "energy_above_hull_meV_per_atom": 59, "cohesive_energy_eV_per_atom": 3.67, "band_gap_eV": 0.0, "states_at_fermi_level_per_eV_per_atom": 1.01, "unenhanced_sommerfeld_coefficient_mJ_per_K2_per_mol_of_atoms": 2.38, "density_g_per_cm3": 5.77, "volume_Å3_per_atom": 33.17, "magnetic_order": "antiferromagnetic", "kind_of_order_is_decided_in_this_method": true, "net_moment_μB_per_formula_unit": 0.0, "dimensions_of_bonding": 3, "is_polar": false, "nearest_neighbours_Å": {"La–Cu": 3.31, "La–Mg": 3.31, "La–La": 3.74}, "neighbours": {"La1": "12 La (4 at 3.74, 4 at 3.80 and 4 at 3.83 Å) [cuboctahedron]", "La2": "2 Mg at 3.31 Å, 2 Cu at 3.31 Å and 9 La (2 at 3.74, 3 at 3.80 and 4 at 3.83 Å)", "Mg": "8 La at 3.31 Å [cube]", "Cu": "8 La at 3.31 Å [cube]"}, "shortest_distances_of_other_pairs_Å": {"Mg–Cu": 3.83}, "lowest_mixture_of_other_formulas": [{"formula": "La4Mg", "space_group": "I4/mmm", "share_of_atoms": 0.625, "formation_energy_eV_per_atom": -0.065, "structure_is_from": "the Materials Project"}, {"formula": "La2Cu", "space_group": "Pnma", "share_of_atoms": 0.375, "formation_energy_eV_per_atom": -0.115, "structure_is_by_analogy": true}], "energy_above_that_mixture_meV_per_atom": 59}, "structure": {"cell": {"a": 5.418, "c": 18.082}, "sites": [["La", "4e", 0, 0, 0.2479], ["La", "8g", 0, 0.5, 0.105], ["Mg", "2a", 0, 0, 0], ["Cu", "2b", 0, 0, 0.5]], "relaxed_in": "r²SCAN", "before_relaxation": {"source": "a calculated one from the Alexandria database", "space_group": "I4/mmm", "cell": {"a": 5.347, "c": 18.011}, "sites": [["La", "4e", 0, 0, 0.248], ["La", "8g", 0, 0.5, 0.1072], ["Mg", "2a", 0, 0, 0], ["Cu", "2b", 0, 0, 0.5]]}}, "notes_on_the_results": {"notes": ["DFT reaches this structure both by itself and after a learned potential has taken the relaxation's first steps. No distortion of lower symmetry was looked for, except any that an order of spins or orbitals brings, so the crystal may be unstable against one."]}, "run_times": {"relaxation_and_ground_state": ["The learned potential PET-MAD, first guess at the structure, which DFT may not use (8 atoms): 16 s on 4 vCPUs (AMD EPYC).", "r²SCAN single point, 14 runs: from 7 s (8 atoms, 147 k-points, light settings) to 84 s (8 atoms, 392 k-points, spin-polarised) on 4 vCPUs (AMD EPYC), summing to 8.8 min.", "r²SCAN single point (16 atoms, 243 k-points, spin-polarised): 25 s on 16 vCPUs (AMD EPYC).", "r²SCAN relaxation, 4 runs (spin-polarised): from 10 s (8 atoms, 147 k-points, 2 steps) to 35 s (8 atoms, 147 k-points, 8 steps) on 16 vCPUs (AMD EPYC), summing to 1.7 min.", "r²SCAN relaxation (8 atoms, 75 k-points, spin-polarised, 2 steps): 20 s on 4 vCPUs (AMD EPYC).", "r²SCAN single point with band energies (16 atoms, 243 k-points, bands at 66 k-points, spin-polarised): 57 s on 16 vCPUs (AMD EPYC).", "Together these used 86 vCPU-minutes."]}}